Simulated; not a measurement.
{"series": "Responses to fields and strains: Hf0.5Zr0.5O2 with n Mg on cation sites and n anion vacancies, in a cell of 32 formula units, as a (111) film at -2% strain", "what_changes": "the number n", "about": "These values are gathered from the members' own records, and the series may have further members that aren't given here. A pair of members is compared in the methods that have both. The methods disagree on it if two put it in opposite orders, each by more than any stated margin, and it's otherwise too close to tell if one is within that margin. Signs are counted likewise. A percentage is null where the mean size is within the margin. Agreement between methods doesn't show that they're right.", "quantities": [{"quantity": "the polar phase's static permittivity normal to the film", "methods_and_checks": ["DFT, for one domain at 0 K, from structures that the learned potential PET-MAD proposed. Each functional has its own relaxations. Against measurements, the static permittivity of stress-free cells in r²SCAN+rVV10 had errors of −31 to +145% (8 values) in HfO2 and its alloys and −11 to +27% (6 values) in ZrO2 and its alloys."], "members": [{"member": "n = 0 (Hf16Zr16O64)", "r²SCAN+rVV10": 23.0, "r²SCAN": 23.8, "PBEsol": 24.4, "LDA": 22.9}, {"member": "n = 1 (Zr16Hf15MgO63)", "r²SCAN+rVV10": 23.4, "r²SCAN": 24.2, "PBEsol": 24.8, "LDA": 23.3}, {"member": "n = 2 (Hf15Zr15Mg2O62)", "r²SCAN+rVV10": 24.8, "r²SCAN": 25.3, "PBEsol": 26.2, "LDA": 25.1}], "agreement": {"margin": 0.2, "all methods": {"on_each_member's_sign": {"agree": 3, "disagree": 0}, "on_each_pair's_order": {"agree": 3, "disagree": 0}}, "r²SCAN against r²SCAN+rVV10": {"on_each_member's_sign": {"agree": 3, "disagree": 0}, "on_each_pair's_order": {"agree": 3, "disagree": 0}, "mean_difference": 0.7, "mean_absolute_difference_as_percent_of_the_mean_size": 2.9, "mean_absolute_difference_in_changes_between_members_as_percent_of_their_mean_size": 16.7}, "PBEsol against r²SCAN+rVV10": {"on_each_member's_sign": {"agree": 3, "disagree": 0}, "on_each_pair's_order": {"agree": 3, "disagree": 0}, "mean_difference": 1.4, "mean_absolute_difference_as_percent_of_the_mean_size": 5.9, "mean_absolute_difference_in_changes_between_members_as_percent_of_their_mean_size": 0.0}, "LDA against r²SCAN+rVV10": {"on_each_member's_sign": {"agree": 3, "disagree": 0}, "on_each_pair's_order": {"agree": 3, "disagree": 0}, "mean_difference": 0.0333, "mean_absolute_difference_as_percent_of_the_mean_size": 0.7, "mean_absolute_difference_in_changes_between_members_as_percent_of_their_mean_size": 22.2}}}, {"quantity": "the polar phase's e33, in C/m²", "methods_and_checks": ["DFT, for one domain at 0 K, from structures that the learned potential PET-MAD proposed. Each functional has its own relaxations. Signs are for an axis along the polarisation, as counted from the fluorite structure. This quantity wasn't checked against measurements in HfO2 or ZrO2."], "members": [{"member": "n = 0 (Hf16Zr16O64)", "r²SCAN+rVV10": -1.94, "r²SCAN": -1.72, "PBEsol": -1.85, "LDA": -2.11}, {"member": "n = 1 (Zr16Hf15MgO63)", "r²SCAN+rVV10": -1.8, "r²SCAN": -1.58, "PBEsol": -1.71, "LDA": -2.0}, {"member": "n = 2 (Hf15Zr15Mg2O62)", "r²SCAN": -1.08, "PBEsol": -1.2, "LDA": -1.39}]}, {"quantity": "the polar phase's d33 with its plane clamped, in pm/V", "methods_and_checks": ["DFT, for one domain at 0 K, from structures that the learned potential PET-MAD proposed. Each functional has its own relaxations. Signs are for an axis along the polarisation, as counted from the fluorite structure. This quantity wasn't checked against measurements in HfO2 or ZrO2."], "members": [{"member": "n = 0 (Hf16Zr16O64)", "r²SCAN+rVV10": -3.1, "r²SCAN": -3.34, "PBEsol": -3.06, "LDA": -2.74}, {"member": "n = 1 (Zr16Hf15MgO63)", "r²SCAN+rVV10": -3.2, "r²SCAN": -3.55, "PBEsol": -3.19, "LDA": -2.82}, {"member": "n = 2 (Hf15Zr15Mg2O62)", "r²SCAN": -3.99, "PBEsol": -3.6, "LDA": -2.94}]}, {"quantity": "the tetragonal phase's static permittivity normal to the film, with its fourfold axis at about 55° to the film's normal", "methods_and_checks": ["DFT, for one domain at 0 K, from structures that the learned potential PET-MAD proposed. Each functional has its own relaxations. Against measurements, the static permittivity of stress-free cells in r²SCAN+rVV10 had errors of −31 to +145% (8 values) in HfO2 and its alloys and −11 to +27% (6 values) in ZrO2 and its alloys."], "members": [{"member": "n = 0 (Hf16Zr16O64)", "note": "In every method the tetragonal cell has distorted with the cell's own period, and only 0% of the Hf and Zr that could have eight bonds keep them. That can halve its permittivity.", "r²SCAN+rVV10": 19.4, "r²SCAN": 19.0, "PBEsol": 19.4, "LDA": 20.4}, {"member": "n = 1 (Zr16Hf15MgO63)", "note": "In every method the tetragonal cell has distorted with the cell's own period, and only 48 to 59% of the Hf and Zr that could have eight bonds keep them. That can halve its permittivity.", "r²SCAN+rVV10": 32.1, "r²SCAN": 32.5, "PBEsol": 32.1, "LDA": 37.2}, {"member": "n = 2 (Hf15Zr15Mg2O62)", "note": "In every method the tetragonal cell has distorted with the cell's own period, and only 40 to 67% of the Hf and Zr that could have eight bonds keep them. That can halve its permittivity.", "r²SCAN+rVV10": 28.3, "r²SCAN": 29.1, "PBEsol": 28.6, "LDA": 29.5}], "agreement": {"margin": 0.3, "all methods": {"on_each_member's_sign": {"agree": 3, "disagree": 0}, "on_each_pair's_order": {"agree": 3, "disagree": 0}}, "r²SCAN against r²SCAN+rVV10": {"on_each_member's_sign": {"agree": 3, "disagree": 0}, "on_each_pair's_order": {"agree": 3, "disagree": 0}, "mean_difference": 0.267, "mean_absolute_difference_as_percent_of_the_mean_size": 2.0, "mean_absolute_difference_in_changes_between_members_as_percent_of_their_mean_size": 9.4}, "PBEsol against r²SCAN+rVV10": {"on_each_member's_sign": {"agree": 3, "disagree": 0}, "on_each_pair's_order": {"agree": 3, "disagree": 0}, "mean_difference": 0.1, "mean_absolute_difference_as_percent_of_the_mean_size": 0.4, "mean_absolute_difference_in_changes_between_members_as_percent_of_their_mean_size": 2.4}, "LDA against r²SCAN+rVV10": {"on_each_member's_sign": {"agree": 3, "disagree": 0}, "on_each_pair's_order": {"agree": 3, "disagree": 0}, "mean_difference": 2.43, "mean_absolute_difference_as_percent_of_the_mean_size": 9.1, "mean_absolute_difference_in_changes_between_members_as_percent_of_their_mean_size": 32.3}}}, {"quantity": "the monoclinic phase's static permittivity normal to the film, with its long axis (when stress-free) at about 55° to the film's normal, its twofold axis at about 55° to the film's normal and the normal within its acute angle", "methods_and_checks": ["DFT, for one domain at 0 K, from structures that the learned potential PET-MAD proposed. Each functional has its own relaxations. Against measurements, the static permittivity of stress-free cells in r²SCAN+rVV10 had errors of −31 to +145% (8 values) in HfO2 and its alloys and −11 to +27% (6 values) in ZrO2 and its alloys."], "members": [{"member": "n = 0 (Hf16Zr16O64)", "note": "In every method the monoclinic cell lies 35 to 40% of the way from the pure phase to the tetragonal phase, so its permittivity can be far from an undistorted one's.", "r²SCAN+rVV10": 20.2, "r²SCAN": 20.4, "PBEsol": 20.9, "LDA": 20.4}, {"member": "n = 1 (Zr16Hf15MgO63)", "note": "In every method the monoclinic cell lies 36 to 43% of the way from the pure phase to the tetragonal phase, so its permittivity can be far from an undistorted one's.", "r²SCAN+rVV10": 21.3, "r²SCAN": 20.8, "PBEsol": 21.5}, {"member": "n = 2 (Hf15Zr15Mg2O62)", "note": "In every method the monoclinic cell lies 37 to 43% of the way from the pure phase to the tetragonal phase, so its permittivity can be far from an undistorted one's.", "r²SCAN+rVV10": 21.1, "r²SCAN": 20.8, "PBEsol": 21.6}], "agreement": {"margin": 0.2, "all methods": {"on_each_member's_sign": {"agree": 3, "disagree": 0}, "on_each_pair's_order": {"agree": 2, "disagree": 0, "too_close_to_tell": 1}}, "r²SCAN against r²SCAN+rVV10": {"on_each_member's_sign": {"agree": 3, "disagree": 0}, "on_each_pair's_order": {"agree": 2, "disagree": 0, "too_close_to_tell": 1}, "mean_difference": -0.2, "mean_absolute_difference_as_percent_of_the_mean_size": 1.6, "mean_absolute_difference_in_changes_between_members_as_percent_of_their_mean_size": 63.6}, "PBEsol against r²SCAN+rVV10": {"on_each_member's_sign": {"agree": 3, "disagree": 0}, "on_each_pair's_order": {"agree": 2, "disagree": 0, "too_close_to_tell": 1}, "mean_difference": 0.467, "mean_absolute_difference_as_percent_of_the_mean_size": 2.2, "mean_absolute_difference_in_changes_between_members_as_percent_of_their_mean_size": 45.5}}}]}